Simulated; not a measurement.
{"material": "amorphous Al₀.₆In₀.₄O₁.₂₉N₀.₁₄ on 4H-SiC", "family": "amorphous insulators on GaN and silicon carbide", "design": {"channel": "4H-SiC", "host": "Al", "guest": "In", "share": 0.4, "nitrogen": 0.1}, "what": "one periodic stack of amorphous Al₀.₆In₀.₄O₁.₂₉N₀.₁₄ and 4H-SiC(0001), with two interfaces", "formula": "Al29In19C120H24N8O72Si120", "method": "Quenched from the melt with the learned potential PET-MAD, and partly relaxed in r²SCAN with the channel's inner planes held. The barriers use this stack's line-up, HSE06 edges for the channel, and dielectric-dependent PBE0 edges for the vibrating glass. The channel is two mirrored halves, whose backs are capped with hydrogen and face each other across a gap.", "check_against_measurements": {"summary": "Barriers for holes were compared with 18 photoemission values from three groups, mostly of simple oxides on GaN. A change of insulator within one group's values was 0.63 eV off, against 1.03 eV for predicting no change, but among the metal oxides alone it was hardly better than predicting no change. Barriers for electrons failed the same check (1.6 eV off, no better than no change), and oxynitrides, the interface's own dipole and the other properties are unchecked.", "properties": {"barrier for holes": {"bar": "missed, with an error in a change of 0.63 eV, where 0.5 was allowed and predicting no change gives 1.03", "least_change_taken_as_resolved": "0.65 eV"}}, "failed": {"barrier for electrons": "an error in a change of 1.63 eV, against a bar of 0.50 and 1.60 for predicting no change"}}, "known_limit": "Against 12 measured cases on GaN and SiC, ten of this method's conduction edges were within about 0.8 eV, as often high as low. MgO's was about 3 eV too low, and that of an oxide of Al and Ti 1.5 eV too high. So a change in the barrier for electrons between insulators was no better than predicting none.", "caveats": ["By our own rule, a cell is partly crystallised if its cations' strongest Bragg peak is over half a perfect crystal's. Glassy ones have 0.15 to 0.4 of it, and some lie between.", "The hybrid's gaps of these glasses can miss those of real films by about 2 eV either way. Silica's is 9.9 eV against a measured 8.9 (Afanas'ev and Stesmans, 2000), and MgO's barriers on GaN are 2.3 eV for holes and 0.1 for electrons, against a measured 1.2 and 2.8 (Supardan and colleagues, 2019)."], "against_photoemission": "This very pair wasn't compared. In the check's Al₂O₃ on 4H-SiC, the insulator's conduction edge over the channel's valence edge is 0.82 eV below one group's measured value, and the barrier for holes is 0.71 eV above one group's measured value. Nitrogen moves the valence edge, and this design may miss by another amount.", "quench_ps": 14.1, "partly_crystallised": false, "strongest_bragg_peak_of_the_cations": 0.227, "barriers_ev": {"electrons": -0.983, "holes": 1.753}, "r2scan_gap_at_one_k_point_ev": 0.011, "largest_force_left_ev_angstrom": 0.596, "structure_from_learned_potential": {"lattice_angstrom": [[9.228, 5.328, 0.0], [-9.228, 5.328, 0.0], [0.0, 0.0, 45.897]], "sites_fractional": [["Si", 0.0006, 0.504, 0.5974], ["Si", 0.1711, 0.8406, 0.5979], ["Si", 0.0007, 0.0027, 0.5977], ["Si", 0.169, 0.3405, 0.598], ["Si", 0.3323, 0.6661, 0.5979], ["Si", 0.334, 0.169, 0.5991], ["Si", 0.4966, 0.4979, 0.6007], ["Si", 0.6686, 0.8347, 0.5961], ["Si", 0.503, 0.002, 0.5963], ["Si", 0.6675, 0.3351, 0.5978], ["Si", 0.834, 0.6709, 0.5993], ["Si", 0.8337, 0.1672, 0.5963], ["C", 0.1679, 0.6711, 0.5836], ["C", 0.3363, 0.0039, 0.5835], ["C", 0.1682, 0.1718, 0.5842], ["C", 0.3344, 0.5023, 0.5837], ["C", 0.499, 0.833, 0.5834], ["C", 0.5001, 0.3346, 0.5845], ["C", 0.6651, 0.6646, 0.5844], ["C", 0.835, 0.0024, 0.5825], ["C", 0.6682, 0.1683, 0.5826], ["C", 0.8339, 0.5033, 0.5841], ["C", 0.0023, 0.8364, 0.5839], ["C", 0.0006, 0.336, 0.5836], ["Si", 0.1668, 0.6676, 0.5427], ["Si", 0.3336, 0.0009, 0.5426], ["Si", 0.1672, 0.1679, 0.5431], ["Si", 0.3338, 0.5002, 0.5429], ["Si", 0.4992, 0.8327, 0.5424], ["Si", 0.4997, 0.3338, 0.5433], ["Si", 0.666, 0.6653, 0.5432], ["Si", 0.834, 0.0005, 0.5421], ["Si", 0.6669, 0.167, 0.5421], ["Si", 0.8333, 0.5008, 0.543], ["Si", 0.0002, 0.8336, 0.5429], ["Si", 0.0003, 0.3338, 0.5425], ["C", 0.1667, 0.5, 0.5286], ["C", 0.3333, 0.8333, 0.5286], ["C", 0.1667, 1.0, 0.5286], ["C", 0.3333, 0.3333, 0.5286], ["C", 0.5, 0.6667, 0.5286], ["C", 0.5, 0.1667, 0.5286], ["C", 0.6667, 0.5, 0.5286], ["C", 0.8333, 0.8333, 0.5286], ["C", 0.6667, 1.0, 0.5286], ["C", 0.8333, 0.3333, 0.5286], ["C", 0.0, 0.6667, 0.5286], ["C", 0.0, 0.1667, 0.5286], ["Si", 0.1667, 0.5, 0.4874], ["Si", 0.3333, 0.8333, 0.4874], ["Si", 0.1667, 1.0, 0.4874], ["Si", 0.3333, 0.3333, 0.4874], ["Si", 0.5, 0.6667, 0.4874], ["Si", 0.5, 0.1667, 0.4874], ["Si", 0.6667, 0.5, 0.4874], ["Si", 0.8333, 0.8333, 0.4874], ["Si", 0.6667, 1.0, 0.4874], ["Si", 0.8333, 0.3333, 0.4874], ["Si", 0.0, 0.6667, 0.4874], ["Si", 0.0, 0.1667, 0.4874], ["C", 0.1667, 0.6667, 0.4736], ["C", 0.3333, 0.0, 0.4736], ["C", 0.1667, 0.1667, 0.4736], ["C", 0.3333, 0.5, 0.4736], ["C", 0.5, 0.8333, 0.4736], ["C", 0.5, 0.3333, 0.4736], ["C", 0.6667, 0.6667, 0.4736], ["C", 0.8333, 0.0, 0.4736], ["C", 0.6667, 0.1667, 0.4736], ["C", 0.8333, 0.5, 0.4736], ["C", 0.0, 0.8333, 0.4736], ["C", 0.0, 0.3333, 0.4736], ["Si", 0.1667, 0.6667, 0.4325], ["Si", 0.3333, 0.0, 0.4325], ["Si", 0.1667, 0.1667, 0.4325], ["Si", 0.3333, 0.5, 0.4325], ["Si", 0.5, 0.8333, 0.4325], ["Si", 0.5, 0.3333, 0.4325], ["Si", 0.6667, 0.6667, 0.4325], ["Si", 0.8333, 0.0, 0.4325], ["Si", 0.6667, 0.1667, 0.4325], ["Si", 0.8333, 0.5, 0.4325], ["Si", 0.0, 0.8333, 0.4325], ["Si", 0.0, 0.3333, 0.4325], ["C", 1.0, 0.5, 0.4189], ["C", 0.1667, 0.8333, 0.4189], ["C", 0.0, 0.0, 0.4189], ["C", 0.1667, 0.3333, 0.4189], ["C", 0.3333, 0.6667, 0.4189], ["C", 0.3333, 0.1667, 0.4189], ["C", 0.5, 0.5, 0.4189], ["C", 0.6667, 0.8333, 0.4189], ["C", 0.5, 1.0, 0.4189], ["C", 0.6667, 0.3333, 0.4189], ["C", 0.8333, 0.6667, 0.4189], ["C", 0.8333, 0.1667, 0.4189], ["Si", 1.0, 0.5, 0.3776], ["Si", 0.1667, 0.8333, 0.3776], ["Si", 0.0, 0.0, 0.3776], ["Si", 0.1667, 0.3333, 0.3776], ["Si", 0.3333, 0.6667, 0.3776], ["Si", 0.3333, 0.1667, 0.3776], ["Si", 0.5, 0.5, 0.3776], ["Si", 0.6667, 0.8333, 0.3776], ["Si", 0.5, 1.0, 0.3776], ["Si", 0.6667, 0.3333, 0.3776], ["Si", 0.8333, 0.6667, 0.3776], ["Si", 0.8333, 0.1667, 0.3776], ["C", 0.1667, 0.6667, 0.3639], ["C", 0.3333, 0.0, 0.3639], ["C", 0.1667, 0.1667, 0.3639], ["C", 0.3333, 0.5, 0.3639], ["C", 0.5, 0.8333, 0.3639], ["C", 0.5, 0.3333, 0.3639], ["C", 0.6667, 0.6667, 0.3639], ["C", 0.8333, 0.0, 0.3639], ["C", 0.6667, 0.1667, 0.3639], ["C", 0.8333, 0.5, 0.3639], ["C", 0.0, 0.8333, 0.3639], ["C", 0.0, 0.3333, 0.3639], ["H", 0.1667, 0.6667, 0.3406], ["H", 0.3333, 0.0, 0.3406], ["H", 0.1667, 0.1667, 0.3406], ["H", 0.3333, 0.5, 0.3406], ["H", 0.5, 0.8333, 0.3406], ["H", 0.5, 0.3333, 0.3406], ["H", 0.6667, 0.6667, 0.3406], ["H", 0.8333, 0.0, 0.3406], ["H", 0.6667, 0.1667, 0.3406], ["H", 0.8333, 0.5, 0.3406], ["H", 0.0, 0.8333, 0.3406], ["H", 0.0, 0.3333, 0.3406], ["Si", 0.9957, 0.5037, 0.9998], ["Si", 0.1693, 0.8438, 0.9991], ["Si", 0.0034, 0.0052, 0.9984], ["Si", 0.1662, 0.3363, 0.9999], ["Si", 0.3291, 0.6647, 0.9986], ["Si", 0.3398, 0.1747, 0.9985], ["Si", 0.5013, 0.5025, 0.0012], ["Si", 0.6658, 0.8346, 0.9993], ["Si", 0.501, 0.0041, 0.9983], ["Si", 0.6687, 0.3386, 0.0035], ["Si", 0.8323, 0.6702, 0.9996], ["Si", 0.8366, 0.1693, 0.9999], ["C", 0.1656, 0.6724, 0.0127], ["C", 0.3363, 0.0065, 0.013], ["C", 0.1696, 0.1704, 0.0127], ["C", 0.333, 0.5011, 0.0138], ["C", 0.4984, 0.8346, 0.0122], ["C", 0.5, 0.3363, 0.0151], ["C", 0.6672, 0.6706, 0.0141], ["C", 0.8346, 0.0015, 0.0128], ["C", 0.6689, 0.1681, 0.0137], ["C", 0.8346, 0.5065, 0.015], ["C", 0.0001, 0.8377, 0.0129], ["C", 0.0002, 0.3374, 0.0139], ["Si", 0.1665, 0.6679, 0.0542], ["Si", 0.3339, 0.0012, 0.0543], ["Si", 0.1674, 0.1672, 0.0543], ["Si", 0.3331, 0.5001, 0.0547], ["Si", 0.4994, 0.8333, 0.054], ["Si", 0.4991, 0.3333, 0.0554], ["Si", 0.6668, 0.6674, 0.0549], ["Si", 0.8337, 0.0, 0.0544], ["Si", 0.667, 0.1662, 0.0548], ["Si", 0.8342, 0.5017, 0.0553], ["Si", 0.0, 0.8342, 0.0544], ["Si", 0.0, 0.3342, 0.0547], ["C", 0.1667, 0.5, 0.0685], ["C", 0.3333, 0.8333, 0.0685], ["C", 0.1667, 1.0, 0.0685], ["C", 0.3333, 0.3333, 0.0685], ["C", 0.5, 0.6667, 0.0685], ["C", 0.5, 0.1667, 0.0685], ["C", 0.6667, 0.5, 0.0685], ["C", 0.8333, 0.8333, 0.0685], ["C", 0.6667, 1.0, 0.0685], ["C", 0.8333, 0.3333, 0.0685], ["C", 0.0, 0.6667, 0.0685], ["C", 0.0, 0.1667, 0.0685], ["Si", 0.1667, 0.5, 0.1097], ["Si", 0.3333, 0.8333, 0.1097], ["Si", 0.1667, 1.0, 0.1097], ["Si", 0.3333, 0.3333, 0.1097], ["Si", 0.5, 0.6667, 0.1097], ["Si", 0.5, 0.1667, 0.1097], ["Si", 0.6667, 0.5, 0.1097], ["Si", 0.8333, 0.8333, 0.1097], ["Si", 0.6667, 1.0, 0.1097], ["Si", 0.8333, 0.3333, 0.1097], ["Si", 0.0, 0.6667, 0.1097], ["Si", 0.0, 0.1667, 0.1097], ["C", 0.1667, 0.6667, 0.1235], ["C", 0.3333, 0.0, 0.1235], ["C", 0.1667, 0.1667, 0.1235], ["C", 0.3333, 0.5, 0.1235], ["C", 0.5, 0.8333, 0.1235], ["C", 0.5, 0.3333, 0.1235], ["C", 0.6667, 0.6667, 0.1235], ["C", 0.8333, 0.0, 0.1235], ["C", 0.6667, 0.1667, 0.1235], ["C", 0.8333, 0.5, 0.1235], ["C", 0.0, 0.8333, 0.1235], ["C", 0.0, 0.3333, 0.1235], ["Si", 0.1667, 0.6667, 0.1646], ["Si", 0.3333, 0.0, 0.1646], ["Si", 0.1667, 0.1667, 0.1646], ["Si", 0.3333, 0.5, 0.1646], ["Si", 0.5, 0.8333, 0.1646], ["Si", 0.5, 0.3333, 0.1646], ["Si", 0.6667, 0.6667, 0.1646], ["Si", 0.8333, 0.0, 0.1646], ["Si", 0.6667, 0.1667, 0.1646], ["Si", 0.8333, 0.5, 0.1646], ["Si", 0.0, 0.8333, 0.1646], ["Si", 0.0, 0.3333, 0.1646], ["C", 1.0, 0.5, 0.1782], ["C", 0.1667, 0.8333, 0.1782], ["C", 0.0, 0.0, 0.1782], ["C", 0.1667, 0.3333, 0.1782], ["C", 0.3333, 0.6667, 0.1782], ["C", 0.3333, 0.1667, 0.1782], ["C", 0.5, 0.5, 0.1782], ["C", 0.6667, 0.8333, 0.1782], ["C", 0.5, 1.0, 0.1782], ["C", 0.6667, 0.3333, 0.1782], ["C", 0.8333, 0.6667, 0.1782], ["C", 0.8333, 0.1667, 0.1782], ["Si", 1.0, 0.5, 0.2194], ["Si", 0.1667, 0.8333, 0.2194], ["Si", 0.0, 0.0, 0.2194], ["Si", 0.1667, 0.3333, 0.2194], ["Si", 0.3333, 0.6667, 0.2194], ["Si", 0.3333, 0.1667, 0.2194], ["Si", 0.5, 0.5, 0.2194], ["Si", 0.6667, 0.8333, 0.2194], ["Si", 0.5, 1.0, 0.2194], ["Si", 0.6667, 0.3333, 0.2194], ["Si", 0.8333, 0.6667, 0.2194], ["Si", 0.8333, 0.1667, 0.2194], ["C", 0.1667, 0.6667, 0.2332], ["C", 0.3333, 0.0, 0.2332], ["C", 0.1667, 0.1667, 0.2332], ["C", 0.3333, 0.5, 0.2332], ["C", 0.5, 0.8333, 0.2332], ["C", 0.5, 0.3333, 0.2332], ["C", 0.6667, 0.6667, 0.2332], ["C", 0.8333, 0.0, 0.2332], ["C", 0.6667, 0.1667, 0.2332], ["C", 0.8333, 0.5, 0.2332], ["C", 0.0, 0.8333, 0.2332], ["C", 0.0, 0.3333, 0.2332], ["H", 0.1667, 0.6667, 0.2565], ["H", 0.3333, 0.0, 0.2565], ["H", 0.1667, 0.1667, 0.2565], ["H", 0.3333, 0.5, 0.2565], ["H", 0.5, 0.8333, 0.2565], ["H", 0.5, 0.3333, 0.2565], ["H", 0.6667, 0.6667, 0.2565], ["H", 0.8333, 0.0, 0.2565], ["H", 0.6667, 0.1667, 0.2565], ["H", 0.8333, 0.5, 0.2565], ["H", 0.0, 0.8333, 0.2565], ["H", 0.0, 0.3333, 0.2565], ["In", 0.3645, 0.8384, 0.6628], ["O", 0.1575, 0.2852, 0.7515], ["Al", 0.509, 0.6717, 0.7044], ["O", 0.305, 0.6359, 0.9642], ["N", 0.6007, 0.2348, 0.9168], ["O", 0.6714, 0.3189, 0.6327], ["O", 0.6047, 0.2207, 0.7865], ["O", 0.7476, 0.8938, 0.8605], ["O", 0.3654, 0.1486, 0.733], ["Al", 0.4294, 0.5108, 0.7912], ["O", 0.9997, 0.0059, 0.6326], ["O", 0.6771, 0.1645, 0.6856], ["O", 0.9154, 0.8429, 0.8106], ["Al", 0.5321, 0.3313, 0.9441], ["O", 0.0246, 0.3553, 0.6812], ["O", 0.3682, 0.2378, 0.876], ["Al", 0.1933, 0.2183, 0.8816], ["In", 0.0023, 0.1686, 0.6592], ["Al", 0.0287, 0.9813, 0.787], ["O", 0.1505, 0.3359, 0.964], ["O", 0.8489, 0.5272, 0.6889], ["Al", 0.7113, 0.7271, 0.877], ["O", 0.6945, 0.4001, 0.842], ["O", 0.2116, 0.0728, 0.7804], ["O", 0.1664, 0.8023, 0.862], ["O", 0.3178, 0.6555, 0.6334], ["In", 0.3013, 0.9419, 0.7526], ["O", 0.5164, 0.5003, 0.9658], ["O", 0.62, 0.4869, 0.9205], ["Al", 0.1636, 0.0072, 0.9348], ["O", 0.1311, 0.0245, 0.8674], ["O", 0.5427, 0.8222, 0.6806], ["O", 0.6651, 0.8211, 0.9634], ["O", 0.9708, 0.1066, 0.7972], ["Al", 0.5116, 0.1686, 0.7067], ["O", 0.164, 0.3593, 0.6339], ["O", 0.5055, 0.0107, 0.9633], ["In", 0.7381, 0.8929, 0.8122], ["O", 0.6764, 0.8446, 0.6304], ["O", 0.824, 0.6713, 0.9638], ["Al", 0.9801, 0.2222, 0.7681], ["O", 0.3464, 0.5865, 0.7679], ["In", 0.7348, 0.7405, 0.757], ["O", 0.2648, 0.4254, 0.8834], ["Al", 0.8494, 0.0779, 0.8755], ["In", 0.0957, 0.3299, 0.8261], ["O", 0.3755, 0.0258, 0.6817], ["O", 0.6864, 0.755, 0.9136], ["O", 0.5457, 0.9263, 0.9113], ["N", 0.6067, 0.9774, 0.797], ["In", 0.7855, 0.611, 0.8215], ["Al", 0.6535, 0.1196, 0.7629], ["Al", 0.1873, 0.6724, 0.8427], ["Al", 0.387, 0.5386, 0.8539], ["Al", 0.1151, 0.4517, 0.8892], ["O", 0.8555, 0.7038, 0.8656], ["Al", 0.6643, 0.638, 0.9435], ["O", 0.0189, 0.0242, 0.9626], ["O", 0.7254, 0.1217, 0.8612], ["O", 0.3238, 0.1592, 0.6341], ["Al", 0.6846, 0.5158, 0.6967], ["O", 0.9711, 0.3475, 0.793], ["N", 0.6282, 0.6559, 0.7984], ["Al", 0.6701, 0.1695, 0.6477], ["O", 0.838, 0.971, 0.686], ["O", 0.651, 0.6554, 0.6847], ["O", 0.5255, 0.0253, 0.7341], ["Al", 0.2311, 0.4767, 0.7373], ["O", 0.8404, 0.6801, 0.6343], ["N", 0.3145, 0.424, 0.8223], ["O", 0.0124, 0.5119, 0.6329], ["O", 0.7018, 0.5664, 0.7338], ["Al", 0.2209, 0.0242, 0.6621], ["Al", 0.3079, 0.0466, 0.873], ["Al", 0.0183, 0.5249, 0.7805], ["O", 0.0262, 0.8418, 0.914], ["O", 0.8218, 0.1389, 0.7469], ["Al", 0.6832, 0.9066, 0.9285], ["O", 0.5362, 0.341, 0.6916], ["In", 0.3911, 0.7784, 0.7925], ["O", 0.0639, 0.4865, 0.744], ["O", 0.1684, 0.8684, 0.9635], ["O", 0.5616, 0.5729, 0.8642], ["In", 0.6551, 0.4087, 0.7643], ["O", 0.4465, 0.0492, 0.8527], ["N", 0.9882, 0.4974, 0.9622], ["O", 0.3598, 0.1903, 0.9624], ["O", 0.1547, 0.6565, 0.804], ["O", 0.1859, 0.8582, 0.6339], ["N", 0.1749, 0.1578, 0.6817], ["In", 0.6809, 0.9953, 0.7108], ["In", 0.038, 0.6835, 0.9363], ["In", 0.806, 0.3105, 0.9373], ["O", 0.8626, 0.5434, 0.7851], ["In", 0.5857, 0.3795, 0.8803], ["O", 0.9464, 0.9169, 0.7513], ["Al", 0.0075, 0.1699, 0.9388], ["O", 0.5193, 0.0089, 0.6322], ["O", 0.6061, 0.7943, 0.7334], ["Al", 0.1512, 0.493, 0.9459], ["In", 0.5203, 0.9077, 0.8649], ["O", 0.3127, 0.0072, 0.9125], ["O", 0.48, 0.4854, 0.6354], ["O", 0.8249, 0.1653, 0.6325], ["O", 0.0161, 0.3319, 0.9193], ["Al", 0.0333, 0.8374, 0.8747], ["Al", 0.4834, 0.0409, 0.9262], ["In", 0.8901, 0.3805, 0.7095], ["In", 0.0314, 0.9977, 0.7103], ["O", 0.8474, 0.1657, 0.964], ["Al", 0.1502, 0.5064, 0.6564], ["O", 0.1759, 0.6571, 0.6785], ["O", 0.0266, 0.2043, 0.8652], ["In", 0.6352, 0.1864, 0.8285], ["O", 0.1601, 0.599, 0.9137], ["O", 0.072, 0.4908, 0.855], ["O", 0.0776, 0.8723, 0.6841], ["O", 0.669, 0.3487, 0.9686], ["N", 0.3388, 0.5074, 0.7042], ["O", 0.6973, 0.2912, 0.7339], ["Al", 0.295, 0.226, 0.7574], ["O", 0.8471, 0.0508, 0.9142], ["Al", 0.7091, 0.8152, 0.6645], ["In", 0.0004, 0.6806, 0.6611], ["In", 0.3631, 0.3627, 0.6727], ["O", 0.1459, 0.155, 0.9185], ["O", 0.4466, 0.3823, 0.7701], ["N", 0.3825, 0.713, 0.8441]]}, "structure_after_r2scan": {"lattice_angstrom": [[9.228, 5.328, 0.0], [-9.228, 5.328, 0.0], [0.0, 0.0, 45.897]], "sites_fractional": [["Si", 0.9986, 0.5013, 0.5969], ["Si", 0.1695, 0.8369, 0.5975], ["Si", 0.9964, 0.9986, 0.5974], ["Si", 0.1663, 0.3367, 0.5975], ["Si", 0.33, 0.6624, 0.5974], ["Si", 0.3309, 0.1647, 0.599], ["Si", 0.4943, 0.4947, 0.6001], ["Si", 0.6646, 0.8318, 0.5974], ["Si", 0.5002, 0.9989, 0.596], ["Si", 0.6651, 0.3318, 0.5979], ["Si", 0.831, 0.6709, 0.5989], ["Si", 0.8321, 0.1649, 0.5959], ["C", 0.1653, 0.6676, 0.5833], ["C", 0.3336, 0.0006, 0.5834], ["C", 0.1645, 0.1672, 0.5845], ["C", 0.3318, 0.4985, 0.5833], ["C", 0.4965, 0.8298, 0.5836], ["C", 0.4972, 0.3303, 0.5844], ["C", 0.6622, 0.6626, 0.5845], ["C", 0.8306, 0.9982, 0.5827], ["C", 0.6659, 0.1656, 0.5825], ["C", 0.8309, 0.5021, 0.5847], ["C", 0.9997, 0.8329, 0.584], ["C", 0.9982, 0.3335, 0.5833], ["Si", 0.1669, 0.6675, 0.5425], ["Si", 0.3336, 0.0006, 0.5425], ["Si", 0.1669, 0.1674, 0.543], ["Si", 0.3338, 0.4999, 0.5426], ["Si", 0.4995, 0.8325, 0.5425], ["Si", 0.4996, 0.3332, 0.5432], ["Si", 0.6659, 0.6656, 0.5431], ["Si", 0.8332, 0.9999, 0.5422], ["Si", 0.6668, 0.1668, 0.542], ["Si", 0.833, 0.5011, 0.543], ["Si", 0.0001, 0.8332, 0.5428], ["Si", 0.0002, 0.3336, 0.5423], ["C", 0.1667, 0.5, 0.5286], ["C", 0.3333, 0.8333, 0.5286], ["C", 0.1667, 1.0, 0.5286], ["C", 0.3333, 0.3333, 0.5286], ["C", 0.5, 0.6667, 0.5286], ["C", 0.5, 0.1667, 0.5286], ["C", 0.6667, 0.5, 0.5286], ["C", 0.8333, 0.8333, 0.5286], ["C", 0.6667, 1.0, 0.5286], ["C", 0.8333, 0.3333, 0.5286], ["C", 0.0, 0.6667, 0.5286], ["C", 0.0, 0.1667, 0.5286], ["Si", 0.1667, 0.5, 0.4874], ["Si", 0.3333, 0.8333, 0.4874], ["Si", 0.1667, 1.0, 0.4874], ["Si", 0.3333, 0.3333, 0.4874], ["Si", 0.5, 0.6667, 0.4874], ["Si", 0.5, 0.1667, 0.4874], ["Si", 0.6667, 0.5, 0.4874], ["Si", 0.8333, 0.8333, 0.4874], ["Si", 0.6667, 1.0, 0.4874], ["Si", 0.8333, 0.3333, 0.4874], ["Si", 0.0, 0.6667, 0.4874], ["Si", 0.0, 0.1667, 0.4874], ["C", 0.1667, 0.6667, 0.4736], ["C", 0.3333, 0.0, 0.4736], ["C", 0.1667, 0.1667, 0.4736], ["C", 0.3333, 0.5, 0.4736], ["C", 0.5, 0.8333, 0.4736], ["C", 0.5, 0.3333, 0.4736], ["C", 0.6667, 0.6667, 0.4736], ["C", 0.8333, 0.0, 0.4736], ["C", 0.6667, 0.1667, 0.4736], ["C", 0.8333, 0.5, 0.4736], ["C", 0.0, 0.8333, 0.4736], ["C", 0.0, 0.3333, 0.4736], ["Si", 0.1667, 0.6667, 0.4325], ["Si", 0.3333, 0.0, 0.4325], ["Si", 0.1667, 0.1667, 0.4325], ["Si", 0.3333, 0.5, 0.4325], ["Si", 0.5, 0.8333, 0.4325], ["Si", 0.5, 0.3333, 0.4325], ["Si", 0.6667, 0.6667, 0.4325], ["Si", 0.8333, 0.0, 0.4325], ["Si", 0.6667, 0.1667, 0.4325], ["Si", 0.8333, 0.5, 0.4325], ["Si", 0.0, 0.8333, 0.4325], ["Si", 0.0, 0.3333, 0.4325], ["C", 1.0, 0.5, 0.4189], ["C", 0.1667, 0.8333, 0.4189], ["C", 0.0, 0.0, 0.4189], ["C", 0.1667, 0.3333, 0.4189], ["C", 0.3333, 0.6667, 0.4189], ["C", 0.3333, 0.1667, 0.4189], ["C", 0.5, 0.5, 0.4189], ["C", 0.6667, 0.8333, 0.4189], ["C", 0.5, 1.0, 0.4189], ["C", 0.6667, 0.3333, 0.4189], ["C", 0.8333, 0.6667, 0.4189], ["C", 0.8333, 0.1667, 0.4189], ["Si", 1.0, 0.5, 0.3776], ["Si", 0.1667, 0.8333, 0.3776], ["Si", 0.0, 0.0, 0.3776], ["Si", 0.1667, 0.3333, 0.3776], ["Si", 0.3333, 0.6667, 0.3776], ["Si", 0.3333, 0.1667, 0.3776], ["Si", 0.5, 0.5, 0.3776], ["Si", 0.6667, 0.8333, 0.3776], ["Si", 0.5, 1.0, 0.3776], ["Si", 0.6667, 0.3333, 0.3776], ["Si", 0.8333, 0.6667, 0.3776], ["Si", 0.8333, 0.1667, 0.3776], ["C", 0.1667, 0.6667, 0.3639], ["C", 0.3333, 0.0, 0.3639], ["C", 0.1667, 0.1667, 0.3639], ["C", 0.3333, 0.5, 0.3639], ["C", 0.5, 0.8333, 0.3639], ["C", 0.5, 0.3333, 0.3639], ["C", 0.6667, 0.6667, 0.3639], ["C", 0.8333, 0.0, 0.3639], ["C", 0.6667, 0.1667, 0.3639], ["C", 0.8333, 0.5, 0.3639], ["C", 0.0, 0.8333, 0.3639], ["C", 0.0, 0.3333, 0.3639], ["H", 0.1667, 0.6667, 0.3406], ["H", 0.3333, 0.0, 0.3406], ["H", 0.1667, 0.1667, 0.3406], ["H", 0.3333, 0.5, 0.3406], ["H", 0.5, 0.8333, 0.3406], ["H", 0.5, 0.3333, 0.3406], ["H", 0.6667, 0.6667, 0.3406], ["H", 0.8333, 0.0, 0.3406], ["H", 0.6667, 0.1667, 0.3406], ["H", 0.8333, 0.5, 0.3406], ["H", 0.0, 0.8333, 0.3406], ["H", 0.0, 0.3333, 0.3406], ["Si", 0.9948, 0.4989, 0.9999], ["Si", 0.1687, 0.84, 0.9994], ["Si", 0.0024, 0.0012, 0.9989], ["Si", 0.1652, 0.3322, 0.9998], ["Si", 0.3285, 0.6614, 0.9985], ["Si", 0.3386, 0.1705, 0.9987], ["Si", 0.5002, 0.498, 0.0013], ["Si", 0.6645, 0.8302, 0.9998], ["Si", 0.5009, 0.0004, 0.9986], ["Si", 0.668, 0.3345, 0.0035], ["Si", 0.8322, 0.6669, 0.0001], ["Si", 0.8353, 0.1647, 0.0001], ["C", 0.1649, 0.6688, 0.0125], ["C", 0.3358, 0.0029, 0.0129], ["C", 0.1689, 0.1671, 0.0127], ["C", 0.3325, 0.4979, 0.0135], ["C", 0.4975, 0.8311, 0.0122], ["C", 0.4994, 0.3326, 0.015], ["C", 0.6661, 0.6664, 0.0141], ["C", 0.8335, 0.9974, 0.0129], ["C", 0.6684, 0.1649, 0.0137], ["C", 0.8338, 0.5027, 0.0149], ["C", 0.9998, 0.8344, 0.0131], ["C", 0.9996, 0.3334, 0.0138], ["Si", 0.1663, 0.6673, 0.0542], ["Si", 0.3339, 0.0007, 0.0543], ["Si", 0.1675, 0.1669, 0.0543], ["Si", 0.333, 0.4995, 0.0546], ["Si", 0.4991, 0.8327, 0.0541], ["Si", 0.499, 0.3327, 0.0554], ["Si", 0.6667, 0.6667, 0.055], ["Si", 0.8335, 0.9994, 0.0545], ["Si", 0.667, 0.1657, 0.0548], ["Si", 0.8341, 0.5012, 0.0554], ["Si", 0.9999, 0.8336, 0.0545], ["Si", 0.9999, 0.3335, 0.0548], ["C", 0.1667, 0.5, 0.0685], ["C", 0.3333, 0.8333, 0.0685], ["C", 0.1667, 1.0, 0.0685], ["C", 0.3333, 0.3333, 0.0685], ["C", 0.5, 0.6667, 0.0685], ["C", 0.5, 0.1667, 0.0685], ["C", 0.6667, 0.5, 0.0685], ["C", 0.8333, 0.8333, 0.0685], ["C", 0.6667, 1.0, 0.0685], ["C", 0.8333, 0.3333, 0.0685], ["C", 0.0, 0.6667, 0.0685], ["C", 0.0, 0.1667, 0.0685], ["Si", 0.1667, 0.5, 0.1097], ["Si", 0.3333, 0.8333, 0.1097], ["Si", 0.1667, 1.0, 0.1097], ["Si", 0.3333, 0.3333, 0.1097], ["Si", 0.5, 0.6667, 0.1097], ["Si", 0.5, 0.1667, 0.1097], ["Si", 0.6667, 0.5, 0.1097], ["Si", 0.8333, 0.8333, 0.1097], ["Si", 0.6667, 1.0, 0.1097], ["Si", 0.8333, 0.3333, 0.1097], ["Si", 0.0, 0.6667, 0.1097], ["Si", 0.0, 0.1667, 0.1097], ["C", 0.1667, 0.6667, 0.1235], ["C", 0.3333, 0.0, 0.1235], ["C", 0.1667, 0.1667, 0.1235], ["C", 0.3333, 0.5, 0.1235], ["C", 0.5, 0.8333, 0.1235], ["C", 0.5, 0.3333, 0.1235], ["C", 0.6667, 0.6667, 0.1235], ["C", 0.8333, 0.0, 0.1235], ["C", 0.6667, 0.1667, 0.1235], ["C", 0.8333, 0.5, 0.1235], ["C", 0.0, 0.8333, 0.1235], ["C", 0.0, 0.3333, 0.1235], ["Si", 0.1667, 0.6667, 0.1646], ["Si", 0.3333, 0.0, 0.1646], ["Si", 0.1667, 0.1667, 0.1646], ["Si", 0.3333, 0.5, 0.1646], ["Si", 0.5, 0.8333, 0.1646], ["Si", 0.5, 0.3333, 0.1646], ["Si", 0.6667, 0.6667, 0.1646], ["Si", 0.8333, 0.0, 0.1646], ["Si", 0.6667, 0.1667, 0.1646], ["Si", 0.8333, 0.5, 0.1646], ["Si", 0.0, 0.8333, 0.1646], ["Si", 0.0, 0.3333, 0.1646], ["C", 1.0, 0.5, 0.1782], ["C", 0.1667, 0.8333, 0.1782], ["C", 0.0, 0.0, 0.1782], ["C", 0.1667, 0.3333, 0.1782], ["C", 0.3333, 0.6667, 0.1782], ["C", 0.3333, 0.1667, 0.1782], ["C", 0.5, 0.5, 0.1782], ["C", 0.6667, 0.8333, 0.1782], ["C", 0.5, 1.0, 0.1782], ["C", 0.6667, 0.3333, 0.1782], ["C", 0.8333, 0.6667, 0.1782], ["C", 0.8333, 0.1667, 0.1782], ["Si", 1.0, 0.5, 0.2194], ["Si", 0.1667, 0.8333, 0.2194], ["Si", 0.0, 0.0, 0.2194], ["Si", 0.1667, 0.3333, 0.2194], ["Si", 0.3333, 0.6667, 0.2194], ["Si", 0.3333, 0.1667, 0.2194], ["Si", 0.5, 0.5, 0.2194], ["Si", 0.6667, 0.8333, 0.2194], ["Si", 0.5, 1.0, 0.2194], ["Si", 0.6667, 0.3333, 0.2194], ["Si", 0.8333, 0.6667, 0.2194], ["Si", 0.8333, 0.1667, 0.2194], ["C", 0.1667, 0.6667, 0.2332], ["C", 0.3333, 0.0, 0.2332], ["C", 0.1667, 0.1667, 0.2332], ["C", 0.3333, 0.5, 0.2332], ["C", 0.5, 0.8333, 0.2332], ["C", 0.5, 0.3333, 0.2332], ["C", 0.6667, 0.6667, 0.2332], ["C", 0.8333, 0.0, 0.2332], ["C", 0.6667, 0.1667, 0.2332], ["C", 0.8333, 0.5, 0.2332], ["C", 0.0, 0.8333, 0.2332], ["C", 0.0, 0.3333, 0.2332], ["H", 0.1667, 0.6667, 0.2565], ["H", 0.3333, 0.0, 0.2565], ["H", 0.1667, 0.1667, 0.2565], ["H", 0.3333, 0.5, 0.2565], ["H", 0.5, 0.8333, 0.2565], ["H", 0.5, 0.3333, 0.2565], ["H", 0.6667, 0.6667, 0.2565], ["H", 0.8333, 0.0, 0.2565], ["H", 0.6667, 0.1667, 0.2565], ["H", 0.8333, 0.5, 0.2565], ["H", 0.0, 0.8333, 0.2565], ["H", 0.0, 0.3333, 0.2565], ["In", 0.3607, 0.8298, 0.6625], ["O", 0.164, 0.2645, 0.7512], ["Al", 0.5184, 0.6676, 0.7018], ["O", 0.3035, 0.6319, 0.9639], ["N", 0.599, 0.2253, 0.9169], ["O", 0.6688, 0.3125, 0.6326], ["O", 0.6362, 0.1994, 0.7865], ["O", 0.7454, 0.873, 0.8615], ["O", 0.3823, 0.1459, 0.7322], ["Al", 0.439, 0.4845, 0.7927], ["O", 0.9812, 0.9882, 0.6325], ["O", 0.6706, 0.1459, 0.6843], ["O", 0.924, 0.8213, 0.811], ["Al", 0.5306, 0.3267, 0.9452], ["O", 0.0246, 0.3476, 0.6802], ["O", 0.3684, 0.2304, 0.8754], ["Al", 0.1886, 0.2, 0.8822], ["In", 0.9977, 0.1582, 0.6592], ["Al", 0.0311, 0.9559, 0.7863], ["O", 0.1485, 0.3294, 0.9636], ["O", 0.8516, 0.5246, 0.6889], ["Al", 0.7091, 0.7072, 0.8788], ["O", 0.6937, 0.3856, 0.8428], ["O", 0.2123, 0.0409, 0.7774], ["O", 0.1542, 0.7715, 0.8607], ["O", 0.3115, 0.647, 0.6328], ["In", 0.3094, 0.9281, 0.7464], ["O", 0.5151, 0.4913, 0.9656], ["O", 0.6276, 0.4818, 0.9211], ["Al", 0.1613, 0.9973, 0.9358], ["O", 0.1355, 0.0078, 0.8673], ["O", 0.5173, 0.8101, 0.6832], ["O", 0.6621, 0.811, 0.9638], ["O", 0.9791, 0.0856, 0.7971], ["Al", 0.5257, 0.1697, 0.7054], ["O", 0.16, 0.3509, 0.6335], ["O", 0.5072, 0.0044, 0.9634], ["In", 0.7452, 0.8657, 0.8145], ["O", 0.6674, 0.8309, 0.6323], ["O", 0.8255, 0.6662, 0.964], ["Al", 0.9844, 0.1993, 0.7681], ["O", 0.3559, 0.5576, 0.7686], ["In", 0.7283, 0.7197, 0.7572], ["O", 0.2559, 0.405, 0.8838], ["Al", 0.8451, 0.058, 0.8763], ["In", 0.0921, 0.3029, 0.8268], ["O", 0.3719, 0.016, 0.6827], ["O", 0.679, 0.7424, 0.9142], ["O", 0.541, 0.9144, 0.9112], ["N", 0.6033, 0.9338, 0.798], ["In", 0.794, 0.5928, 0.8218], ["Al", 0.6522, 0.0655, 0.7668], ["Al", 0.1822, 0.6475, 0.8424], ["Al", 0.3842, 0.5176, 0.856], ["Al", 0.109, 0.4369, 0.8897], ["O", 0.8539, 0.6871, 0.8663], ["Al", 0.6639, 0.6313, 0.9446], ["O", 0.0172, 0.0167, 0.9629], ["O", 0.7222, 0.0985, 0.86], ["O", 0.317, 0.1502, 0.6342], ["Al", 0.683, 0.5038, 0.6972], ["O", 0.9822, 0.3293, 0.7922], ["N", 0.6336, 0.6334, 0.7993], ["Al", 0.6671, 0.1613, 0.6469], ["O", 0.8409, 0.9535, 0.684], ["O", 0.6629, 0.6514, 0.6832], ["O", 0.5344, 0.0105, 0.7361], ["Al", 0.2393, 0.4585, 0.7377], ["O", 0.835, 0.6906, 0.6352], ["N", 0.3144, 0.4085, 0.8231], ["O", 0.008, 0.5073, 0.6324], ["O", 0.6849, 0.5404, 0.7347], ["Al", 0.222, 0.0169, 0.663], ["Al", 0.314, 0.0425, 0.874], ["Al", 0.0242, 0.5047, 0.78], ["O", 0.027, 0.831, 0.9139], ["O", 0.8222, 0.1144, 0.7479], ["Al", 0.6775, 0.8946, 0.9293], ["O", 0.5371, 0.3324, 0.6884], ["In", 0.3965, 0.7407, 0.7952], ["O", 0.0741, 0.4732, 0.7435], ["O", 0.1671, 0.8621, 0.9635], ["O", 0.5588, 0.5544, 0.8655], ["In", 0.6609, 0.3809, 0.7641], ["O", 0.4418, 0.0305, 0.8523], ["N", 0.9863, 0.4886, 0.962], ["O", 0.3576, 0.1836, 0.9623], ["O", 0.163, 0.6373, 0.8029], ["O", 0.1824, 0.8497, 0.6337], ["N", 0.1701, 0.1474, 0.6819], ["In", 0.6793, 0.978, 0.7082], ["In", 0.0303, 0.6736, 0.938], ["In", 0.8037, 0.3014, 0.9381], ["O", 0.8677, 0.5212, 0.7848], ["In", 0.5881, 0.3677, 0.8819], ["O", 0.9434, 0.8932, 0.7511], ["Al", 0.004, 0.1594, 0.9395], ["O", 0.5143, 0.0037, 0.6317], ["O", 0.613, 0.7816, 0.7323], ["Al", 0.1506, 0.4874, 0.9462], ["In", 0.5149, 0.8877, 0.8653], ["O", 0.3125, 0.9983, 0.9126], ["O", 0.4764, 0.4776, 0.6347], ["O", 0.8236, 0.1613, 0.632], ["O", 0.0073, 0.3155, 0.9186], ["Al", 0.035, 0.8201, 0.8748], ["Al", 0.4817, 0.0313, 0.9268], ["In", 0.9005, 0.3811, 0.7093], ["In", 0.0264, 0.9869, 0.7109], ["O", 0.8458, 0.1577, 0.964], ["Al", 0.1466, 0.4978, 0.655], ["O", 0.1719, 0.6437, 0.6786], ["O", 0.0216, 0.1763, 0.8646], ["In", 0.6343, 0.1757, 0.83], ["O", 0.1544, 0.5855, 0.9132], ["O", 0.0672, 0.4649, 0.8541], ["O", 0.0701, 0.8642, 0.6829], ["O", 0.6681, 0.3406, 0.9685], ["N", 0.3489, 0.4954, 0.7044], ["O", 0.6992, 0.2909, 0.7284], ["Al", 0.3012, 0.2048, 0.7578], ["O", 0.8421, 0.0355, 0.9147], ["Al", 0.7643, 0.7944, 0.6574], ["In", 0.0024, 0.6725, 0.6611], ["In", 0.3613, 0.3503, 0.6717], ["O", 0.1411, 0.1411, 0.9186], ["O", 0.4517, 0.3472, 0.7746], ["N", 0.3782, 0.6887, 0.8452]]}, "definitions": "The barrier for holes is the channel's valence edge less the insulator's, and that for electrons is the insulator's conduction edge less the channel's. By our own rule, the glass's valence edge passes over one filled level for every 20 anions, which in oxides usually puts it 0.2 to 0.7 eV under the highest, and with nitrogen can put it further. Its conduction edge passes over up to as many empty levels that are spread over fewer than ten atoms.", "run_times": ["r²SCAN and HSE06 on the channel's crystal (8 atoms): 8 s on 16 vCPUs (Intel Xeon).", "melt, quench and vibrations of the glass with PET-MAD, 6 runs (122 atoms): 2,618 to 3,286 s each on 4 vCPUs (AMD EPYC).", "r²SCAN relaxation of the glass in the DFT code, 6 runs (122 atoms): 115 to 211 s each on 16 vCPUs (AMD EPYC, Intel Xeon).", "levels of the glass in the DFT code, once with HSE06 and twice with dielectric-dependent PBE0, 6 runs (122 atoms): 217 to 727 s each on 16 vCPUs (AMD EPYC, Intel Xeon).", "melt and quench of the insulator on the channel with PET-MAD, 10 runs (296 atoms): 1,375 to 2,156 s each on 16 vCPUs (AMD EPYC).", "r²SCAN relaxation of the stack in the DFT code, 10 runs (392 atoms): 170 to 705 s each on 16 vCPUs (AMD EPYC, Intel Xeon)."]}